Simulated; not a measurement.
{"formula": "Ca2AgGe2", "space_group": "P4/mbm", "property": "Bader charges", "method": {"name": "r²SCAN, with Bader's analysis of the density", "program": "our DFT code", "known_error": "In our tests on over 100 crystals, our DFT code's and VASP's mean charges of an element differed by 0.01 e in the median, and by about 0.3 e at most, in perchlorates, where our DFT code's match a calculation with all the electrons."}, "notes": ["A Bader charge is not an oxidation state: in a salt it's usually smaller, and in an alloy it also counts how the atoms share the space.", "Our own script averages the atoms' charges, and gives any maximum of the density on a bond between two like atoms of a non-metal or metalloid to those atoms.", "Electrons between the atoms, as in an electride, count as an atom's unless the density has a maximum there."], "values": {"mean_charges_e": {"Ca": 1.36, "Ag": -0.46, "Ge": -1.13}, "mean_basin_volumes_Å3": {"Ca": 14.5, "Ag": 27.7, "Ge": 29.1}}, "structure": {"cell": {"a": 7.161, "c": 4.48}, "sites": [["Ca", "4g", 0.1702, 0.6702, 0], ["Ag", "2b", 0, 0, 0.5], ["Ge", "4h", 0.3707, 0.8707, 0.5]], "relaxed_in": "r²SCAN", "starting_structure": "a calculated one from the Alexandria database"}, "ground_state": {"method": "r²SCAN", "program": "our DFT code", "energy_above_hull_meV_per_atom": 88, "magnetic_order": "none"}, "notes_on_the_results": {"notes": ["The remaining notes are on the crystal's structure and ground state.", "Another structure of this formula, one from Alexandria in space group C2/m, lies 78 meV per atom below the crystal."]}, "run_times": {"this_property": ["Our DFT code, r²SCAN single point with Bader charges (10 atoms, 384 k-points): 28 s on 4 vCPUs (Intel Xeon)."]}}